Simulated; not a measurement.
{"formula": "LiSrMnCl6", "space_group": "C2", "property": "relaxed structure and formation energy", "method": {"name": "r²SCAN+U+rVV10 (U = 1.7 eV on Mn)", "program": "dft", "known_error": "On oxides and halides with a U in our tests, it missed measured formation enthalpies by 0.03 eV per atom and volumes by 2% on average. Its competing phases and elements may have used any of our builds. Put on one zero, their energies agreed within 0.13 meV per atom in nine of ten, but about one magnetic run in fifty ended in another state."}, "notes": ["A learned potential took the relaxation's first steps, and DFT finished it. No distortion of lower symmetry was looked for, except any that an order of spins or orbitals brings, so the crystal may be unstable against one.", "The hull is built from a list of measured and predicted phases of these elements, in the same method. Most of those were relaxed by a learned potential and then loosely by DFT, which in a few left the potential's cell as it was.", "The energies of the metals with a U, and of O₂, F₂ and Cl₂, each have a shift that is fitted to measured formation enthalpies.", "A label such as Cl1 counts that element's sites, in the structure's order.", "The formation energy is relative to bcc Li, fcc Sr (ferromagnetic in r²SCAN+rVV10, unlike the real metal; the moments lower that metal by about 8 meV per Sr atom), Mn's fitted energy and Cl₂'s fitted energy.", "Our list of phases has no other structure of this formula, so none was compared.", "In our tests on five chlorides and bromides, the gap in r²SCAN with a U was up to 1.5 eV too narrow.", "r²SCAN+U+rVV10 can choose the wrong magnetic order, or give one to a crystal that really has none.", "With a U, an order of the d orbitals can distort a crystal far more than it really does."], "caution": "Some of these results are doubtful; see the notes after them.", "structure": {"cell": {"a": 6.61, "b": 10.651, "c": 6.204, "beta": 92.86}, "sites": [["Li", "2a", 0, 0, 0], ["Sr", "2b", 0, 0.3171, 0.5], ["Mn", "2a", 0, 0.6537, 0], ["Cl", "4c", 0.129, 0.813, 0.2229], ["Cl", "4c", 0.1707, 0.5045, 0.2128], ["Cl", "4c", 0.1908, 0.1397, 0.2371]], "relaxed_in": "r²SCAN+U+rVV10 (U = 1.7 eV on Mn)", "before_relaxation": {"source": "a calculated one from the Alexandria database", "space_group": "P312", "cell": {"a": 6.458, "c": 6.261}, "sites": [["Li", "1a", 0, 0, 0], ["Sr", "1d", "1/3", "2/3", 0.5], ["Mn", "1e", "2/3", "1/3", 0], ["Cl", "6l", 0.3511, 0.0416, 0.779]]}}, "values": {"formation_energy_eV_per_atom": -1.926, "energy_above_hull_meV_per_atom": 49, "band_gap_eV": 0.66, "gap_is_direct": false, "least_direct_gap_eV": 0.74, "density_g_per_cm3": 2.76, "volume_Å3_per_atom": 24.24, "magnetic_order": "ferromagnetic", "kind_of_order_is_decided_in_this_method": false, "net_moment_μB_per_formula_unit": 4.0, "dimensions_of_bonding": 3, "is_polar": true, "nearest_neighbours_Å": {"Mn–Cl": 2.32, "Li–Cl": 2.4, "Sr–Cl": 2.83}, "neighbours": {"Li": "6 Cl (2 at 2.40, 2 at 2.55 and 2 at 2.60 Å) [LiCl₆ octahedron, angles 77 to 104°]", "Sr": "6 Cl (2 at 2.83, 2 at 2.92 and 2 at 2.94 Å) [SrCl₆ octahedron, angles 85 to 96°]", "Mn": "6 Cl (4 at 2.32 and 2 at 2.58 Å) [MnCl₆ octahedron, uneven bonds, angles 85 to 96°]", "Cl1": "1 Mn at 2.32 Å, 1 Li at 2.55 Å and 1 Sr at 2.92 Å", "Cl2": "1 Mn at 2.32 Å, 1 Li at 2.60 Å and 1 Sr at 2.94 Å", "Cl3": "1 Li at 2.40 Å, 1 Mn at 2.58 Å and 1 Sr at 2.83 Å"}, "shortest_distances_of_other_pairs_Å": {"Li–Mn": 3.69}, "lowest_mixture_of_other_formulas": [{"formula": "LiMnCl4", "space_group": "P-1", "share_of_atoms": 0.667, "formation_energy_eV_per_atom": -1.534, "structure_is_from": "Alexandria"}, {"formula": "SrCl2", "space_group": "Pnma", "share_of_atoms": 0.333, "formation_energy_eV_per_atom": -2.857, "structure_is_by_analogy": true}], "energy_above_that_mixture_meV_per_atom": 49}, "notes_on_the_results": {"notes": ["The crystal's relaxation began in space group P312 with 9 atoms in the primitive cell, and didn't keep that symmetry.", "Through its 6 Cl, Li shares edges with 3 Mn, and corners with 6 Sr. Through its 6 Cl, Sr shares corners with 6 Li and 6 Mn. Through its 6 Cl, Mn shares edges with 3 Li, and corners with 6 Sr.", "The SrCl₂ in the mixture lies 9 meV per atom below a measured form, which is in space group Fm-3m (COD 1541509).", "The magnetic order is undecided, since the lowest states are too close to rank with confidence.", "The gap depends on the order: in r²SCAN+U+rVV10 and on the same k-points, another state, with opposed spins and no net moment, has a gap that is 0.14 eV wider.", "Occupations of the d shells' natural orbitals, out of 1 for each spin, with U = 1.7 eV on Mn: Mn, majority 1.00 × 3, 0.99, 0.61 and minority 0.24, 0.15, 0.06, 0.05 × 2.", "The electrons with a U may settle in several states, and this is the lowest that a search found in this cell. The orbitals with a U have less symmetry than the starting structure, and the atoms were free to follow.", "The band gap is indirect, from the zone-boundary point k = (0, 0, 0.5) to the zone-boundary point k = (0, 1, 0.5). Both edges of the gap belong to the majority spin. The least direct gap within one spin lies at a point near k = (0, 0.68, 0.5). Here k is in the reciprocal axes of the conventional cell."]}, "run_times": {"relaxation_and_ground_state": ["The learned potential PET-OMat, first guess at the structure, which DFT may not use (9 atoms): 10 s on 4 vCPUs (AMD EPYC).", "r²SCAN+U+rVV10 single point, 3 runs (9 atoms, 4×4×4 k-mesh, spin-polarised): 70 to 87 s each on 4 vCPUs (Intel Xeon), summing to 4.0 min.", "r²SCAN+U+rVV10 search for the lowest filling of the orbitals, 3 runs (9 atoms, 12 k-points, spin-polarised, light settings): 22 s to 1.8 min each on 4 vCPUs (Intel Xeon), summing to 2.6 min.", "r²SCAN+U+rVV10 single point, 8 runs (9 atoms, spin-polarised): from 14 s (3×3×3 k-mesh, light settings) to 42 s (4×4×4 k-mesh) on 4 vCPUs (Intel Xeon), summing to 3.7 min.", "r²SCAN+U+rVV10 single point, 12 runs (spin-polarised): from 8 s (18 atoms, 48 k-points, light settings) to 43 s (18 atoms, 96 k-points) on 16 vCPUs, summing to 4.1 min.", "r²SCAN+U+rVV10 relaxation, 2 runs (9 atoms, spin-polarised): 29 s (96 k-points, 6 steps) and 43 s (6×6×6 k-mesh, 7 steps) on 16 vCPUs (Intel Xeon).", "r²SCAN+U+rVV10 single point with band energies, 3 runs (9 atoms, 192 k-points, spin-polarised): from 20 s (bands at 26 k-points) to 72 s (bands at 180 k-points) on 16 vCPUs (Intel Xeon), summing to 2.0 min.", "Together these used 2.6 vCPU-hours."]}}